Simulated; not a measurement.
{"formula": "BeZnSn2As4", "space_group": "I-4", "property": "band gap under pressure", "method": {"name": "r²SCAN, from cells of slightly less and more volume with the shape and atoms relaxed, at 0 K", "program": "dft", "known_error": "In our tests of r²SCAN on nine mostly stiff crystals without moments, the gap's dE/d ln V was on average 1.0 eV from the measured one and its dE/dP 7 meV per GPa, though a soft crystal's error per GPa can be many times that."}, "notes": ["The slopes leave out spin–orbit coupling, which can change them.", "The remaining notes are on the crystal's structure and ground state.", "With spin–orbit coupling a gap in r²SCAN is usually too narrow, so it needn't be nearer the real one than the gap without."], "structure": {"cell": {"a": 5.73, "c": 11.554}, "sites": [["Be", "2a", 0, 0, 0], ["Zn", "2c", 0, 0.5, 0.25], ["Sn", "2b", 0, 0, 0.5], ["Sn", "2d", 0, 0.5, 0.75], ["As", "8g", 0.2119, 0.2363, 0.1197]], "relaxed_in": "r²SCAN", "starting_structure": "a calculated one from the Open Quantum Materials Database"}, "values": {"gap_slope_with_pressure_meV_per_GPa": 64.9, "gap_slope_with_log_volume_eV": -4.23, "least_direct_gap_slope_with_log_volume_eV": -4.23, "hydrostatic_bulk_modulus_GPa": 65.2}, "ground_state": {"method": "r²SCAN", "program": "dft", "energy_above_hull_meV_per_atom": 5, "band_gap_eV": 0.8, "band_gap_with_spin_orbit_eV": 0.7, "magnetic_order": "none"}, "notes_on_the_results": {"notes": ["With 2% less and more volume (steps of 0.02 in ln V), and the shape and atoms relaxed, the pressure changes by +1.36 and −1.25 GPa, which is a bulk modulus of 65.2 GPa. Each 1% of volume changes a by 0.34% and c by 0.32%.", "The r²SCAN gap changes by +83 meV when squeezed and by −86 meV when stretched, so dE/d ln V is −4.23 eV and dE/dP is 64.9 meV per GPa.", "The gap stays direct, so the least direct gap has nearly the same slope.", "The remaining notes are on the crystal's structure and ground state.", "At its size, the gap in r²SCAN is typically 20 to 40% too narrow, by our tests, and can be under half the real one."]}, "run_times": {"this_property": ["r²SCAN relaxation in a fixed cell, 5 runs (8 atoms, 200 k-points): from 5 s (1 step) to 25 s (3 steps) on 16 vCPUs, summing to 72 s.", "r²SCAN single point with band energies, 3 runs (8 atoms, 128 k-points, bands at 44 k-points): 10 to 16 s each on 4 vCPUs (AMD EPYC), summing to 42 s.", "Together these used 22 vCPU-minutes."]}}